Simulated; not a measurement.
{"formula": "Zr4NiSi4", "space_group": "C2/m", "property": "plasma frequency and Fermi velocity", "method": {"name": "r²SCAN", "program": "The DFT code and BoltzTraP2 26.3.1", "known_error": "In our tests on 28 metals, its plasma frequencies missed the measured ones by 13% in the median and were mostly too high, most of all in the magnets Fe and FeSn, at 1.7 and 2.6 times the measured."}, "notes": ["BoltzTraP2 interpolated the bands from 1171 irreducible k-points. The sums over the Fermi surface are at 300 K, without spin–orbit coupling. The plasma frequency is Drude's, unscreened. All electrons are taken to have one mean free path λ, which isn't calculated. Correlations that make electrons heavier are left out."], "values": {"plasma_frequency_eV": 3.15, "rms_fermi_velocity_1e5_m_per_s": 3.3, "resistivity_times_mean_free_path_1e-16_ohm_m2": 18.0, "lowest_plasma_frequency_eV": 2.72, "highest_plasma_frequency_eV": 3.72, "resistivity_times_mean_free_path_along_best_axis_1e-16_ohm_m2": 12.9, "resistivity_times_mean_free_path_along_worst_axis_1e-16_ohm_m2": 25.1}, "structure": {"cell": {"a": 9.854, "b": 3.734, "c": 8.625, "beta": 108.74}, "sites": [["Zr", "4i", 0.1101, 0, 0.3801], ["Zr", "4i", 0.2433, 0, 0.8447], ["Ni", "2a", 0, 0, 0], ["Si", "4i", 0.3898, 0, 0.3847], ["Si", "4i", 0.4674, 0, 0.1418]], "relaxed_in": "r²SCAN", "starting_structure": "a calculated one from the Open Quantum Materials Database"}, "ground_state": {"method": "r²SCAN", "program": "dft", "energy_above_hull_meV_per_atom": 7, "magnetic_order": "none"}, "notes_on_the_results": {"notes": ["The plasma frequency is 3.72 eV along b, 2.94 at 8° from c and 2.72 at 8° from the normal to the bc plane, with a root mean square of 3.15. On their own k-mesh, these sums have 0.58 states per eV and atom at the Fermi level.", "The resistivity times λ is 12.9 × 10⁻¹⁶ Ω m² along b, 20.4 at 4° from the normal to the ab plane and 25.1 at 4° from a, with a harmonic mean of 18.0."]}, "run_times": {"this_property": ["r²SCAN single point with band energies, 5 runs (9 atoms, 384 k-points): from 12 s (bands at 162 k-points) to 27 s (bands at 1,171 k-points) on 16 vCPUs (AMD EPYC), summing to 80 s.", "BoltzTraP2, band interpolation and Boltzmann transport, 3 runs (9 atoms, 5 bands): from 4 s (162 irreducible k-points) to 7 s (1,171 irreducible k-points) on 4 vCPUs (AMD EPYC), summing to 16 s.", "Together these used 22 vCPU-minutes."]}}